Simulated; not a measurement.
{"formula": "NiRhGe2", "space_group": "Pmn2_1", "property": "plasma frequency and Fermi velocity", "method": {"name": "r²SCAN", "program": "The DFT code and BoltzTraP2 26.3.1", "known_error": "In our tests on 28 metals, its plasma frequencies missed the measured ones by 13% in the median and were mostly too high, most of all in the magnets Fe and FeSn, at 1.7 and 2.6 times the measured."}, "notes": ["BoltzTraP2 interpolated the bands from 295 irreducible k-points. The sums over the Fermi surface are at 300 K, without spin–orbit coupling. The plasma frequency is Drude's, unscreened. All electrons are taken to have one mean free path λ, which isn't calculated. Correlations that make electrons heavier are left out."], "structure": {"cell": {"a": 3.475, "b": 5.402, "c": 6.106}, "sites": [["Ni", "2a", 0, 0.2478, 0], ["Rh", "2a", 0, 0.7453, 0.1059], ["Ge", "2a", 0, 0.056, 0.3839], ["Ge", "2a", 0, 0.5647, 0.722]], "relaxed_in": "r²SCAN", "starting_structure": "a calculated one from the Open Quantum Materials Database"}, "values": {"plasma_frequency_eV": 3.51, "rms_fermi_velocity_1e5_m_per_s": 4.56, "resistivity_times_mean_free_path_1e-16_ohm_m2": 21.7, "lowest_plasma_frequency_eV": 2.65, "highest_plasma_frequency_eV": 4.78, "resistivity_times_mean_free_path_along_best_axis_1e-16_ohm_m2": 13.6, "resistivity_times_mean_free_path_along_worst_axis_1e-16_ohm_m2": 31.4}, "ground_state": {"method": "r²SCAN", "program": "dft", "energy_above_hull_meV_per_atom": 0, "magnetic_order": "none"}, "notes_on_the_results": {"notes": ["The plasma frequency is 4.78 eV along a, 2.68 along b and 2.65 along c, with a root mean square of 3.51. On their own k-mesh, these sums have 0.33 states per eV and atom at the Fermi level.", "The resistivity times λ is 13.6 × 10⁻¹⁶ Ω m² along a, 30.8 along c and 31.4 along b, with a harmonic mean of 21.7."]}, "run_times": {"this_property": ["r²SCAN single point with band energies (8 atoms, 400 k-points, bands at 120 k-points): 50 s on 4 vCPUs (AMD EPYC).", "r²SCAN single point with band energies, 2 runs (8 atoms, 400 k-points): 15 s (bands at 295 k-points) and 16 s (bands at 320 k-points) on 16 vCPUs (AMD EPYC).", "BoltzTraP2, band interpolation and Boltzmann transport, 2 runs (8 atoms, 6 bands): 5 s (120 irreducible k-points) and 5 s (295 irreducible k-points) on 4 vCPUs (AMD EPYC).", "Together these used 12 vCPU-minutes."]}}